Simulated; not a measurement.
{"formula": "ScCr2Al4", "space_group": "I4/mmm", "property": "Bader charges", "method": {"name": "r²SCAN, with Bader's analysis of the density", "program": "our DFT code", "known_error": "In our tests on over 100 crystals, our DFT code's and VASP's mean charges of an element differed by 0.01 e in the median, and by about 0.3 e at most, in perchlorates, where our DFT code's match a calculation with all the electrons."}, "notes": ["A Bader charge is not an oxidation state: in a salt it's usually smaller, and in an alloy it also counts how the atoms share the space.", "Our own script averages the atoms' charges, and gives any maximum of the density on a bond between two like atoms of a non-metal or metalloid to those atoms.", "Electrons between the atoms, as in an electride, count as an atom's unless the density has a maximum there.", "The remaining notes are on the crystal's structure and ground state.", "r²SCAN puts the magnetic metals Cr, Fe and Co too low in energy beside many of their compounds, so one that has been made can seem unstable, most of all where that element is among its competing phases.", "r²SCAN can give a metal moments that are too large, or that the real one lacks, and can choose the wrong order."], "values": {"mean_charges_e": {"Sc": 1.4, "Cr": -0.13, "Al": -0.29}, "mean_basin_volumes_Å3": {"Sc": 12.1, "Cr": 15.5, "Al": 17.3}}, "structure": {"cell": {"a": 6.64, "c": 5.097}, "sites": [["Sc", "2a", 0, 0, 0], ["Cr", "4d", 0, 0.5, 0.25], ["Al", "8h", 0.3038, 0.3038, 0]], "relaxed_in": "r²SCAN", "starting_structure": "a calculated one from the Alexandria database"}, "ground_state": {"method": "r²SCAN", "program": "our DFT code", "energy_above_hull_meV_per_atom": 65, "magnetic_order": "ferrimagnetic"}, "run_times": {"this_property": ["Our DFT code, r²SCAN single point with Bader charges (14 atoms, 384 k-points, spin-polarised): 39 s on 16 vCPUs (AMD EPYC)."]}}